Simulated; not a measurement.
{"material": "amorphous SiO₂/largely crystalline HfO₂ with an oxide layer of 75% Tm and 25% Po", "family": "dipole layers between amorphous silica and largely crystalline hafnia", "design": {"dopant": "Po", "codopant": "Tm", "share": 75}, "added_cations_1e14_per_cm2": {"Po": 1.81, "Tm": 5.44}, "method": "Learned potentials made this structure. NEP89 quenched the two films, and PET-MAD relaxed them, and then, with every mass set to 25 u, melted the middle of the stack at 5000 K, held it at 3200 K for 4.5 ps, cooled it to 1400 K in 9 ps and then to 100 K, and relaxed it. r²SCAN in our DFT code at 500 eV (PAW, Γ point, dipole correction) then relaxed it for up to 12 steps, towards 0.12 eV/Å. Atoms tagged 0 stayed where the potentials put them, and those tagged 2 moved as one body. The undoped stacks' and crystalline oxides' values were calculated beforehand in our DFT code, with the same PAW files. A threshold shift is the vacuum step of a blank, which is the same stack with a layer of HfO₂, less this stack's. The learned potential is poor for open 4f shells, so it melted Lu in place of Tm, and only the DFT relaxation tells the two apart. There Tm is trivalent, with its 4f electrons held in the core, so their levels are left out of the gap.", "check_against_measurements": "This method missed its check: for six elements, differences between mean shifts were 0.32 V off, where 0.25 was allowed and predicting no change gives 0.44. That supports a large change's direction, and not its size. The other quantities are unchecked. No measured shift was compared for Po. No measured shift was compared for Tm.", "limits": "There is no silicon channel, gate metal or fixed charge, and the layer was put at the interface by hand. The potentials have no explicit long-range electrostatics. PET-MAD's energies favour large dipoles more than r²SCAN's do, so it probably exaggerates differences between layers. The slab's free faces can set its gap. The melt's height is fixed by an assumed volume for each oxide, which the added thickness mostly repeats.", "note": "This is one small glass. Its step scatters from glass to glass by 0.6 to 1.2 V, depending on the layer, so only the mean of many is a prediction. A state's shares are as our DFT code divides it among the atoms, and another division would give other shares.", "caution": "Some of these results are doubtful; see the notes after them.", "zero_of_the_shifts": "The blank only adds HfO₂ to HfO₂, which should shift nothing, yet its vacuum step lies 0.26 ± 0.05 V from that of the stack with no layer, for an unknown cause. So the zero of these shifts is unsure by about that much, and those from the blank were mostly more negative than the measured ones.", "threshold_shift_of_all_cells_V": {"mean": -0.529, "standard_error": 0.073, "cells": 125, "mean_from_the_stack_with_no_layer": -0.262}, "r2SCAN": {"vacuum_step_hafnia_less_silica_eV": -0.875, "slab_gap_eV": 2.9, "highest_filled_state_shares": {"Si": 0.0, "O": 0.95, "Hf": 0.05, "Tm": 0.0, "Po": 0.0}, "lowest_empty_state_shares": {"Si": 0.03, "O": 0.45, "Hf": 0.0, "Tm": 0.01, "Po": 0.5}, "threshold_shift_V": -0.669, "largest_force_left_eV_per_angstrom": 0.095, "dopants": {"Po": {"effective_coordination_number": 3.88, "oxygen_bond_angstrom": 2.112, "share_of_its_oxygens_on_Si": 0.62, "share_of_its_oxygens_on_Hf": 0.12}, "Tm": {"effective_coordination_number": 5.65, "oxygen_bond_angstrom": 2.222, "share_of_its_oxygens_on_Si": 0.41, "share_of_its_oxygens_on_Hf": 0.67}}, "Si_O_Si_bridges": 40, "oxygens_on_one_Si": 16, "O_O_bonds": 0}, "structure_from_the_learned_potentials": {"cell_angstrom": [10.5, 10.5, 29.0], "elements": "Si O Si Si Si O O O O Si O O Si O O O O O Si O O Si O O Si Si O Si O Si O O O O Si O O Si O Si O O O Si Si O Si Si Si O Si O O O Si O O O O O O O O Si O O O O O Si O O Hf O Hf O O O O O O Hf O O O Hf Hf O Hf O O Hf Hf Hf O O Hf O Hf O O Hf Hf Hf O Hf O O O Hf O O Hf Hf Hf O O O O O O Hf O O Hf O O O O O O O O O O Hf O O Hf Hf O O O O O O Tm Po Tm O O O O O Tm O Tm Tm O O Po Tm O O O", "tags": "000010011100010000011100110110011101101110000110110000111001101111001000221212122212212122222111211121122122221122122121122111222221111112111111111111111111111111111", "positions_angstrom": [[8.664, 9.329, 6.214], [10.185, 8.838, 6.153], [7.684, 6.596, 6.067], [7.259, 2.282, 8.493], [8.733, 8.385, 10.95], [2.057, 10.131, 6.135], [5.978, 1.662, 7.7], [3.679, 5.709, 12.307], [5.911, 4.362, 12.779], [2.782, 2.374, 9.087], [9.453, 3.037, 5.221], [3.985, 9.291, 7.611], [4.941, 5.082, 6.241], [10.332, 0.221, 9.614], [10.035, 4.465, 7.47], [1.264, 8.725, 8.199], [8.048, 9.364, 7.734], [1.68, 3.224, 8.267], [7.469, 8.053, 8.534], [0.168, 10.472, 13.665], [3.701, 7.375, 9.876], [10.306, 1.516, 13.274], [6.226, 5.941, 5.724], [8.746, 0.332, 5.604], [5.273, 4.392, 9.17], [4.441, 6.553, 11.105], [8.416, 2.32, 7.378], [9.099, 0.752, 10.572], [4.114, 3.274, 9.375], [5.539, 1.998, 6.154], [4.389, 0.881, 5.883], [6.604, 6.672, 18.254], [9.156, 7.5, 12.221], [7.91, 1.45, 9.735], [3.386, 0.126, 6.925], [2.262, 1.839, 10.546], [0.532, 4.954, 9.925], [2.026, 5.938, 6.088], [8.545, 9.924, 11.351], [6.944, 5.08, 13.828], [6.742, 3.7, 9.082], [6.88, 1.986, 5.231], [7.811, 8.13, 5.466], [4.512, 8.522, 8.912], [0.859, 4.606, 8.384], [9.522, 1.69, 11.834], [2.5, 2.036, 12.147], [1.22, 8.806, 6.578], [4.307, 4.352, 13.08], [5.38, 5.47, 10.378], [9.922, 4.499, 5.841], [8.8, 5.603, 5.445], [1.813, 5.718, 7.689], [5.887, 7.891, 8.393], [7.123, 5.223, 18.872], [3.623, 3.149, 12.307], [6.857, 4.193, 15.209], [4.932, 5.23, 7.844], [3.539, 5.602, 5.622], [1.469, 9.124, 10.948], [1.146, 2.41, 12.976], [0.9, 5.006, 5.324], [4.706, 9.713, 9.977], [0.586, 9.239, 9.588], [7.478, 7.841, 10.145], [9.509, 5.082, 15.925], [4.967, 3.49, 5.93], [1.839, 7.519, 5.835], [9.881, 8.168, 9.815], [8.409, 1.913, 5.807], [7.998, 6.759, 7.682], [3.024, 1.074, 8.168], [6.323, 5.222, 22.254], [7.435, 3.472, 21.963], [4.848, 10.322, 19.621], [10.156, 10.47, 21.766], [8.7, 5.196, 19.356], [7.765, 1.723, 23.777], [0.801, 5.222, 20.028], [4.956, 1.72, 23.729], [10.155, 3.465, 21.761], [3.659, 10.47, 23.352], [4.918, 7.799, 12.111], [2.186, 10.469, 21.96], [7.436, 10.475, 21.964], [2.138, 8.975, 18.308], [1.071, 1.72, 22.242], [6.188, 5.294, 20.206], [1.073, 8.72, 22.245], [2.514, 8.721, 23.775], [2.514, 1.722, 23.768], [8.911, 3.47, 23.35], [1.073, 5.218, 22.244], [10.039, 3.47, 19.597], [5.754, 10.01, 17.766], [0.811, 1.703, 19.917], [6.324, 8.724, 22.252], [4.556, 1.297, 15.541], [10.154, 7.082, 19.594], [8.751, 1.9, 20.073], [4.907, 10.473, 21.769], [5.031, 6.98, 19.682], [2.224, 5.04, 18.039], [8.91, 10.472, 23.352], [7.767, 5.221, 23.779], [1.874, 1.771, 17.881], [10.208, 1.721, 23.722], [4.957, 5.221, 23.728], [2.185, 6.97, 21.961], [6.32, 1.723, 22.253], [6.158, 8.751, 20.075], [0.781, 6.112, 12.826], [3.659, 6.969, 23.353], [3.657, 3.47, 23.352], [9.842, 0.016, 19.698], [10.154, 6.969, 21.762], [4.957, 8.72, 23.725], [7.947, 9.625, 15.932], [2.514, 5.22, 23.774], [0.868, 8.772, 20.112], [1.223, 7.061, 18.184], [8.913, 6.97, 23.353], [7.767, 8.726, 23.779], [8.383, 0.166, 18.278], [7.402, 1.899, 18.552], [3.876, 5.849, 18.646], [4.906, 6.97, 21.769], [10.209, 5.218, 23.718], [4.906, 3.47, 21.77], [2.186, 3.472, 21.957], [10.209, 8.715, 23.721], [5.106, 9.294, 14.658], [0.09, 8.273, 15.174], [6.662, 3.922, 18.023], [0.5, 10.286, 17.973], [6.176, 0.039, 15.936], [3.311, 3.217, 17.581], [7.435, 6.974, 21.969], [0.122, 6.643, 16.312], [8.605, 3.388, 15.869], [5.979, 1.478, 19.93], [8.879, 8.672, 19.868], [3.089, 0.678, 12.784], [9.467, 2.011, 14.603], [8.469, 4.863, 13.329], [1.477, 1.125, 16.042], [0.658, 8.319, 13.123], [4.486, 7.407, 14.213], [3.461, 9.503, 11.566], [3.692, 8.523, 19.505], [6.962, 1.863, 16.452], [9.313, 7.348, 17.701], [9.059, 2.871, 17.74], [2.746, 9.001, 16.477], [10.028, 10.286, 15.878], [1.824, 5.614, 16.238], [5.019, 3.277, 16.235], [2.965, 10.492, 14.956], [4.109, 4.42, 14.656], [0.867, 3.521, 18.087], [9.819, 5.419, 11.728], [7.626, 8.637, 18.136], [3.118, 0.402, 18.73], [6.474, 6.615, 14.089], [2.74, 8.586, 13.512]]}, "structure_after_r2SCAN": {"cell_angstrom": [10.5, 10.5, 29.0], "elements": "Si O Si Si Si O O O O Si O O Si O O O O O Si O O Si O O Si Si O Si O Si O O O O Si O O Si O Si O O O Si Si O Si Si Si O Si O O O Si O O O O O O O O Si O O O O O Si O O Hf O Hf O O O O O O Hf O O O Hf Hf O Hf O O Hf Hf Hf O O Hf O Hf O O Hf Hf Hf O Hf O O O Hf O O Hf Hf Hf O O O O O O Hf O O Hf O O O O O O O O O O Hf O O Hf Hf O O O O O O Tm Po Tm O O O O O Tm O Tm Tm O O Po Tm O O O", "tags": "000010011100010000011100110110011101101110000110110000111001101111001000221212122212212122222111211121122122221122122121122111222221111112111111111111111111111111111", "positions_angstrom": [[8.664, 9.329, 6.214], [10.185, 8.838, 6.153], [7.684, 6.596, 6.067], [7.259, 2.282, 8.493], [8.747, 8.508, 11.03], [2.057, 10.131, 6.135], [5.978, 1.662, 7.7], [3.833, 5.751, 12.368], [6.082, 4.332, 12.621], [2.799, 2.383, 9.068], [9.453, 3.037, 5.221], [3.985, 9.291, 7.611], [4.941, 5.082, 6.241], [10.354, 0.234, 9.575], [10.035, 4.465, 7.47], [1.264, 8.725, 8.199], [8.048, 9.364, 7.734], [1.68, 3.224, 8.267], [7.469, 8.053, 8.534], [0.335, 10.461, 13.474], [3.723, 7.414, 9.91], [10.5, 1.518, 13.154], [6.226, 5.941, 5.724], [8.746, 0.332, 5.604], [5.286, 4.389, 9.154], [4.526, 6.578, 11.108], [8.416, 2.32, 7.378], [9.152, 0.822, 10.538], [4.138, 3.265, 9.332], [5.539, 1.998, 6.154], [4.389, 0.881, 5.883], [7.143, 6.474, 17.957], [9.138, 7.71, 12.356], [7.944, 1.516, 9.739], [3.386, 0.126, 6.925], [2.324, 1.834, 10.524], [0.543, 4.919, 9.923], [2.026, 5.938, 6.088], [8.488, 10.052, 11.31], [7.149, 5.033, 13.646], [6.758, 3.714, 9.051], [6.88, 1.986, 5.231], [7.811, 8.13, 5.466], [4.512, 8.522, 8.912], [0.859, 4.606, 8.384], [9.674, 1.754, 11.753], [2.666, 2.078, 12.096], [1.22, 8.806, 6.578], [4.498, 4.344, 13.013], [5.396, 5.478, 10.339], [9.922, 4.499, 5.841], [8.8, 5.603, 5.445], [1.813, 5.718, 7.689], [5.887, 7.891, 8.393], [7.671, 5.04, 18.583], [3.755, 3.229, 12.158], [7.179, 4.101, 14.986], [4.932, 5.23, 7.844], [3.539, 5.602, 5.622], [1.676, 9.264, 10.881], [1.329, 2.427, 12.931], [0.9, 5.006, 5.324], [4.847, 9.744, 9.898], [0.677, 9.293, 9.61], [7.596, 7.857, 10.134], [9.868, 5.028, 15.634], [4.967, 3.49, 5.93], [1.839, 7.519, 5.835], [10.022, 8.214, 10.027], [8.409, 1.913, 5.807], [7.998, 6.759, 7.682], [3.024, 1.074, 8.168], [6.899, 5.015, 21.946], [8.01, 3.265, 21.656], [5.385, 10.134, 19.355], [10.732, 10.262, 21.458], [9.235, 5.01, 19.1], [8.341, 1.516, 23.47], [1.361, 5.049, 19.704], [5.532, 1.512, 23.422], [10.731, 3.258, 21.454], [4.234, 10.262, 23.045], [5.123, 7.796, 12.034], [2.762, 10.261, 21.653], [8.012, 10.267, 21.656], [2.727, 8.76, 18.003], [1.647, 1.512, 21.935], [6.7, 5.072, 19.885], [1.649, 8.512, 21.938], [3.09, 8.513, 23.468], [3.09, 1.515, 23.461], [9.487, 3.262, 23.043], [1.649, 5.011, 21.936], [10.552, 3.273, 19.31], [6.356, 9.946, 17.529], [1.39, 1.514, 19.623], [6.9, 8.516, 21.944], [4.962, 1.193, 15.407], [10.691, 6.912, 19.311], [9.315, 1.623, 19.769], [5.483, 10.265, 21.462], [5.558, 6.78, 19.376], [2.686, 4.9, 17.774], [9.486, 10.264, 23.045], [8.343, 5.013, 23.472], [2.414, 1.624, 17.683], [10.784, 1.513, 23.414], [5.533, 5.014, 23.42], [2.761, 6.762, 21.654], [6.896, 1.515, 21.945], [6.708, 8.538, 19.737], [0.816, 6.193, 12.62], [4.235, 6.761, 23.046], [4.232, 3.262, 23.045], [10.447, -0.207, 19.403], [10.73, 6.761, 21.454], [5.533, 8.512, 23.418], [8.316, 9.411, 15.63], [3.09, 5.012, 23.466], [1.439, 8.568, 19.818], [1.715, 6.917, 17.87], [9.489, 6.762, 23.046], [8.343, 8.518, 23.471], [9.1, -0.022, 17.82], [7.96, 1.607, 18.25], [4.386, 5.761, 18.234], [5.482, 6.762, 21.461], [10.785, 5.01, 23.411], [5.482, 3.262, 21.462], [2.762, 3.264, 21.649], [10.785, 8.507, 23.414], [5.468, 9.305, 14.312], [0.55, 8.29, 15.074], [7.272, 3.744, 17.683], [1.122, 10.052, 17.714], [6.617, -0.086, 15.641], [3.813, 3.092, 17.454], [8.011, 6.766, 21.661], [0.566, 6.531, 16.025], [8.922, 3.367, 15.736], [6.556, 1.277, 19.653], [9.418, 8.521, 19.568], [3.335, 0.753, 12.73], [9.717, 1.968, 14.506], [8.648, 4.825, 13.032], [1.888, 1.025, 15.857], [0.845, 8.371, 12.978], [4.696, 7.449, 14.169], [3.697, 9.545, 11.543], [4.233, 8.347, 19.263], [7.427, 1.698, 16.188], [9.795, 7.15, 17.455], [9.558, 2.7, 17.508], [3.487, 8.72, 16.194], [10.351, 10.259, 15.79], [2.221, 5.434, 15.964], [5.463, 3.147, 16.072], [3.368, 10.439, 14.803], [4.402, 4.278, 14.592], [1.356, 3.347, 17.801], [9.789, 5.701, 11.528], [8.126, 8.461, 17.834], [3.691, 0.202, 18.414], [6.645, 6.527, 14.007], [2.961, 8.575, 13.404]]}, "notes_on_the_results": {"known_limit": "Where our DFT code holds a lanthanide's 4f shell in the core, it uses pslibrary's PAW files with an added f projector. That projector was set by agreement with VASP, so a repeat in VASP isn't wholly independent. "}, "run_times": ["melt and quench of 2 cells with the learned potential PET-MAD, 64 runs (165 atoms): 2,279 to 7,648 s each on 4 vCPUs (AMD EPYC, Intel Xeon).", "r²SCAN relaxation in our DFT code, 127 runs (165 atoms): 363 to 1,879 s each on 16 vCPUs (AMD EPYC, Intel Xeon).", "HSE06 single point in our DFT code, 4 runs (165 atoms): 775 to 1,304 s each on 16 vCPUs (AMD EPYC, Intel Xeon)."]}